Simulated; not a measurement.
{"formula": "Ca3YIn12", "space_group": "P4/mmm", "property": "orbital make-up of the electronic states", "method": {"name": "r²SCAN, with Löwdin's projections of the states", "program": "our DFT code", "known_error": "In our tests on 61 crystals, our DFT code and VASP agreed within 0.05 eV on a centre and 1 point on a share nine times in ten, but another choice of orbitals often changes a share by 10 to 60% of itself, and typically moves a centre by 0.1 eV, or by 0.3 for an early metal's d and 0.7 for a metal's p."}, "notes": ["Our DFT code projects the states on free atoms' orbitals, made orthogonal by Löwdin's method, and our own script averages over energy, so counts and shares are approximate.", "A shell's centre is the mean energy of the middle 80% of its filled states, over all its element's atoms, and its marks are the means around their 10% and 90% points. Its count includes its share of the bonds, so a formally empty shell has one too.", "Energies are from the Fermi level, and states are counted down to −17 eV. A shell may have gaps between its marks, so its centre is a mean and needn't be a level. Weight in a distant band can pull a mark far out, and the centre too.", "Densities of states are of both spins, and are converged to about 5%, except beside narrow peaks and in dips. Those at the Fermi level are averaged over about 0.1 eV, so beside a steep edge they take in its tail.", "The rest of the states lies in shells that aren't named, such as most elements' outer s, or in no orbital, as between the atoms. Most metals' empty p shells aren't projected on, so their neighbours' counts and shares take in part of that weight.", "The empty d shell of Ca is projected on for the shares, and not for the counts.", "The d shells of Ca and Y are wide enough to take in part of the neighbours' states, so their weight in the filled states and at the Fermi level can be too high.", "These states are calculated without spin–orbit coupling, which would split In 5p."], "values": {"filled_shells": {"Y 4d": {"electrons_per_atom": 2.3, "centre_eV": -2.17, "lower_mark_eV": -5.8, "upper_mark_eV": -0.4}, "In 5s": {"electrons_per_atom": 1.3, "centre_eV": -5.22, "lower_mark_eV": -8.2, "upper_mark_eV": -1.7}, "In 5p": {"electrons_per_atom": 2.1, "centre_eV": -2.84, "lower_mark_eV": -7.0, "upper_mark_eV": -0.6}}, "states_at_the_fermi_level_per_eV_per_atom": 0.41, "mean_states_per_eV_per_atom_in_ranges_from_the_fermi_level": {"−1.5 to 0 eV": 0.47, "−0.3 to 0 eV": 0.37, "0 to 0.3 eV": 0.48, "0 to 1.5 eV": 0.46}, "shares_at_the_fermi_level_percent": {"In 5p": 53, "In 5s": 18, "Ca 3d": 16, "Y 4d": 9, "the rest": 4}, "states_at_the_fermi_level_per_eV_per_atom_of_its_element": {"Ca 3d": 0.35, "Y 4d": 0.62, "In 5s": 0.1, "In 5p": 0.29}}, "structure": {"cell": {"a": 4.663, "c": 18.642}, "sites": [["Ca", "1a", 0, 0, 0], ["Ca", "2g", 0, 0, 0.2521], ["Y", "1b", 0, 0, 0.5], ["In", "1c", 0.5, 0.5, 0], ["In", "1d", 0.5, 0.5, 0.5], ["In", "2h", 0.5, 0.5, 0.2513], ["In", "4i", 0, 0.5, 0.1257], ["In", "4i", 0, 0.5, 0.3762]], "relaxed_in": "r²SCAN", "starting_structure": "a calculated one from the Alexandria database"}, "ground_state": {"method": "r²SCAN", "program": "our DFT code", "energy_above_hull_meV_per_atom": 25, "magnetic_order": "none"}, "notes_on_the_results": {"notes": ["Within 1.5 eV of the Fermi level the density of states, per eV and atom and averaged over about 0.1 eV, is highest (0.57) at the lower end of that range. Within 1.5 eV of the Fermi level it is lowest (0.34) at +0.65 eV."]}, "run_times": {"this_property": ["Our DFT code, r²SCAN single point with density of states, 2 runs (16 atoms, 192 k-points, 784-point k-mesh for the density of states): 39 to 41 s each on 16 vCPUs (AMD EPYC).", "Of these, the runs added for the analysis of the shells (methods run: r²SCAN) used 10 vCPU-minutes.", "Of these, the runs added for the analysis of the Fermi level (methods run: r²SCAN) used 11 vCPU-minutes.", "A calculation may also rest on runs that weren't added for it."]}}